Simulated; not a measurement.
{"formula": "PbCuP2O7", "space_group": "P2_1/c", "property": "magnetic ground state among collinear orders", "method": {"name": "r²SCAN+U (U = 3 eV on Cu)", "program": "dft", "known_error": "It can choose the wrong order, or give one to a crystal that really has none, and on three antiferromagnets of divalent Cu in our tests, r²SCAN with a U made the strongest coupling 1.3 to 1.9 times the measured one. Its competing phases and elements may have used any of our builds. Put on one zero, their energies agreed within 0.13 meV per atom in nine of ten, but about one magnetic run in fifty ended in another state."}, "notes": ["The moments are spins alone, and a site's is that within a sphere whose radius is about 0.4 of its atom's shortest bond.", "A label such as O3 counts that element's sites, in the structure's order.", "The values with spin–orbit coupling rest on a further run, with no atom moved and the spins started along c. All the others leave it out.", "In our tests on ten oxides and oxychlorides of divalent Cu, the gap in r²SCAN with a U missed measured ones by 0.4 eV on average, and was from 1.0 too narrow to 0.4 too wide.", "Where Cu is beyond divalent, the gap and the moments can be false: r²SCAN with a U gave both to LaCuO₃, whose films are paramagnetic metals (Wang et al., arXiv:2504.07369, 2025)."], "caution": "Some of these results are doubtful; see the notes after them.", "values": {"magnetic_order": "antiferromagnetic", "kind_of_order_is_decided_in_this_method": false, "net_moment_μB_per_formula_unit": 0.0, "site_moments_μB": {"Cu": [0.76, -0.76], "O3": [0.05, -0.05], "O5": [0.03, -0.03], "O6": [0.05, -0.05], "O7": [0.04, -0.04]}, "with_spin_orbit": {"sizes_of_spin_moments_μB": {"Cu": 0.75}}, "without_it_on_the_same_k_points": {"sizes_of_spin_moments_μB": {"Cu": 0.76}}, "list_of_orders": [{"order": "spins opposed in all of the Cu–Cu pairs at 4.33 Å, none at 4.85 Å, all at 5.39 Å and all at 5.41 Å", "energy_meV_per_magnetic_atom": -0.6}, {"order": "the ground state's order (spins opposed in none of the Cu–Cu pairs at 4.33 Å, none at 4.85 Å, all at 5.39 Å and none at 5.41 Å)", "energy_meV_per_magnetic_atom": -0.6}, {"order": "spins opposed in none of the Cu–Cu pairs at 4.33 Å, none at 4.85 Å, half at 5.39 Å and none at 5.41 Å", "energy_meV_per_magnetic_atom": -0.3}, {"order": "spins opposed in all of the Cu–Cu pairs at 4.33 Å, none at 4.85 Å, half at 5.39 Å and all at 5.41 Å", "energy_meV_per_magnetic_atom": -0.2}, {"order": "parallel spins", "energy_meV_per_magnetic_atom": 0}]}, "structure": {"cell": {"a": 5.414, "b": 8.211, "c": 13.664, "beta": 112.82}, "sites": [["Pb", "4e", 0.0104, 0.1689, 0.2221], ["Cu", "4e", 0.3196, 0.6428, 0.6128], ["P", "4e", 0.333, 0.1956, 0.0127], ["P", "4e", 0.4056, 0.0358, 0.6604], ["O", "4e", 0.1129, 0.1819, 0.9036], ["O", "4e", 0.1715, 0.0591, 0.6935], ["O", "4e", 0.2799, 0.0957, 0.0977], ["O", "4e", 0.328, 0.1159, 0.546], ["O", "4e", 0.3395, 0.621, 0.7634], ["O", "4e", 0.3826, 0.6635, 0.4814], ["O", "4e", 0.474, 0.6411, 0.1507]], "relaxed_in": "r²SCAN+U (U = 3 eV on Cu)", "starting_structure": "a calculated one from the Materials Project"}, "ground_state": {"method": "r²SCAN+U", "program": "dft", "energy_above_hull_meV_per_atom": 0}, "notes_on_the_results": {"notes": ["By their coarse meshes of k-points, the list's energies can be several meV off.", "The lowest orders that were compared lie within 1 meV per magnetic atom of each other, so in this method the crystal would order only below about 10 K, if at all, unless other pairs of spins couple more strongly.", "The magnetic order is undecided, since the lowest states are too close to rank with confidence. One of them has a net moment of 0.5 μB per formula unit, and the values are for another. Spins are parallel out to 4.85 Å, and opposed in all of the Cu–Cu pairs at 5.39 Å and in none at 5.41 Å. The spins form (001) layers 2.8 to 3.5 Å apart, two up and two down.", "This is the lowest state found from 14 collinear starts. The list's distances and energies, per Cu, are from rougher runs with fewer k-points, on the structure relaxed from parallel spins. With the full k-points, and relaxed only where that promised a gain, this state lies 0.6 meV per Cu below parallel spins. Relaxing this order promised next to no gain, so its structure is the one to which the parallel start relaxed. The gap depends on the order: in r²SCAN+U and on the same k-points, another state, with a net moment of 0.5 μB per formula unit, has a gap that is 0.06 eV narrower. In the rougher runs, an opposed order at −0.2 meV per Cu has a gap in r²SCAN+U that is 0.14 eV wider than parallel spins'. The list leaves out further states, from −0.2 up.", "The electrons with a U may settle in several states, and this is the lowest that a search found in this cell."]}}